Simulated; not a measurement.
{"material": "amorphous SiO₂/largely crystalline HfO₂ with an oxide layer of 75% Ga and 25% Sm", "family": "dipole layers between amorphous silica and largely crystalline hafnia", "design": {"dopant": "Ga", "codopant": "Sm", "share": 25}, "added_cations_1e14_per_cm2": {"Ga": 5.44, "Sm": 1.81}, "method": "Learned potentials made this structure. NEP89 quenched the two films, and PET-MAD relaxed them, and then, with every mass set to 25 u, melted the middle of the stack at 5000 K, held it at 3200 K for 4.5 ps, cooled it to 1400 K in 9 ps and then to 100 K, and relaxed it. r²SCAN in our DFT code at 500 eV (PAW, Γ point, dipole correction) then relaxed it for up to 12 steps, towards 0.12 eV/Å. Atoms tagged 0 stayed where the potentials put them, and those tagged 2 moved as one body. The undoped stacks' and crystalline oxides' values were calculated beforehand in our DFT code, with the same PAW files. A threshold shift is the vacuum step of a blank, which is the same stack with a layer of HfO₂, less this stack's. The learned potential is poor for open 4f shells, so it melted Y in place of Sm, and only the DFT relaxation tells the two apart. There Sm is trivalent, with its 4f electrons held in the core, so their levels are left out of the gap.", "check_against_measurements": "This method missed its check: for six elements, differences between mean shifts were 0.32 V off, where 0.25 was allowed and predicting no change gives 0.44. That supports a large change's direction, and not its size. The other quantities are unchecked. No measured shift was compared for Ga. No measured shift was compared for Sm.", "limits": "There is no silicon channel, gate metal or fixed charge, and the layer was put at the interface by hand. The potentials have no explicit long-range electrostatics. PET-MAD's energies favour large dipoles more than r²SCAN's do, so it probably exaggerates differences between layers. The slab's free faces can set its gap. The melt's height is fixed by an assumed volume for each oxide, which the added thickness mostly repeats.", "note": "This is one small glass. Its step scatters from glass to glass by 0.6 to 1.2 V, depending on the layer, so only the mean of many is a prediction. A state's shares are as our DFT code divides it among the atoms, and another division would give other shares.", "caution": "Some of these results are doubtful; see the notes after them.", "zero_of_the_shifts": "The blank only adds HfO₂ to HfO₂, which should shift nothing, yet its vacuum step lies 0.26 ± 0.05 V from that of the stack with no layer, for an unknown cause. So the zero of these shifts is unsure by about that much, and those from the blank were mostly more negative than the measured ones. This layer's mean shift is negative from the blank and positive from the stack with no layer, so the calculation doesn't show which way it moves a threshold.", "threshold_shift_of_all_cells_V": {"mean": -0.118, "standard_error": 0.086, "cells": 127, "mean_from_the_stack_with_no_layer": 0.145}, "r2SCAN": {"vacuum_step_hafnia_less_silica_eV": -1.145, "slab_gap_eV": 3.862, "highest_filled_state_shares": {"O": 0.96, "Si": 0.0, "Hf": 0.04, "Ga": 0.0, "Sm": 0.0}, "lowest_empty_state_shares": {"O": 0.56, "Si": 0.05, "Hf": 0.07, "Ga": 0.3, "Sm": 0.03}, "threshold_shift_V": -0.854, "largest_force_left_eV_per_angstrom": 0.474, "dopants": {"Ga": {"effective_coordination_number": 3.99, "oxygen_bond_angstrom": 1.871, "share_of_its_oxygens_on_Si": 0.32, "share_of_its_oxygens_on_Hf": 0.73}, "Sm": {"effective_coordination_number": 5.18, "oxygen_bond_angstrom": 2.327, "share_of_its_oxygens_on_Si": 0.58, "share_of_its_oxygens_on_Hf": 0.5}}, "Si_O_Si_bridges": 42, "oxygens_on_one_Si": 11, "O_O_bonds": 0}, "HSE06_on_that_structure": {"vacuum_step_hafnia_less_silica_eV": -1.254, "slab_gap_eV": 4.988}, "structure_from_the_learned_potentials": {"cell_angstrom": [10.5, 10.5, 29.0], "elements": "O O O O Si O O Si O O O Si O O Si O O Si O O O O O O O O O O Si O Si O Si O O Si O Si O O O O Si O Si O O Si O O Si Si Si O O Si O O O O O Si Si O Si Si O Si Si Si O O O O O O O O O O O Hf Hf O Hf Hf O O O O O O O O O O O O O Hf O Hf O Hf O O O Hf O O O O Hf O O O O O Hf O Hf O Hf Hf Hf Hf Hf Hf Hf Hf O O O Hf Hf O O Hf O O O Hf O Hf O O Ga O Ga O O O O Ga O Ga Ga O Sm O Sm Ga O O", "tags": "10111101010011110011001101001001100010001001010101010111000000010100100111211111222121211122212122222212121112221111221211211111212212222222111211111111111111111111", "positions_angstrom": [[0.811, 1.878, 10.004], [8.316, 8.392, 5.548], [4.415, 6.328, 12.236], [10.003, 2.389, 12.173], [3.302, 3.298, 14.83], [8.327, 4.892, 12.669], [6.318, 6.711, 5.369], [5.658, 2.36, 12.145], [1.421, 1.264, 5.623], [6.378, 9.642, 9.949], [6.534, 1.057, 6.048], [5.37, 5.598, 6.061], [3.99, 10.025, 10.631], [4.186, 5.298, 9.834], [8.731, 8.896, 11.613], [10.092, 3.404, 15.478], [9.181, 1.003, 5.689], [1.27, 0.757, 8.92], [7.682, 10.054, 12.079], [6.28, 1.623, 10.837], [0.269, 9.429, 5.824], [5.67, 9.144, 5.856], [8.386, 7.481, 12.273], [4.101, 7.95, 9.015], [2.613, 5.385, 7.664], [6.635, 5.935, 10.879], [7.86, 4.992, 8.225], [8.038, 2.604, 7.406], [5.142, 5.381, 11.197], [3.978, 0.631, 5.824], [2.709, 4.539, 6.28], [9.173, 6.021, 10.305], [3.609, 0.138, 12.06], [3.137, 3.019, 6.577], [5.168, 0.045, 8.121], [8.206, 8.943, 8.448], [1.282, 9.846, 9.764], [0.126, 0.5, 6.207], [1.202, 4.577, 5.688], [2.591, 0.856, 7.993], [4.029, 4.739, 14.872], [9.595, 8.329, 7.87], [6.825, 8.054, 6.131], [3.789, 9.76, 13.451], [2.78, 1.459, 6.492], [4.232, 1.572, 12.333], [8.992, 4.563, 5.886], [8.114, 6.032, 11.573], [10.44, 6.802, 5.895], [6.663, 2.191, 13.379], [10.389, 5.257, 6.368], [1.204, 9.437, 11.342], [3.793, 6.082, 8.505], [8.681, 1.039, 10.245], [9.336, 3.543, 9.844], [7.244, 0.349, 10.717], [3.939, 5.173, 5.392], [8.042, 10.459, 7.883], [7.034, 8.044, 7.76], [0.086, 0.824, 7.819], [4.993, 6.322, 7.462], [9.786, 8.22, 6.254], [7.77, 4.099, 6.876], [8.633, 8.803, 10.001], [9.235, 4.966, 9.095], [4.843, 9.403, 9.331], [6.305, 4.276, 6.217], [5.329, 0.082, 6.498], [9.782, 2.193, 10.546], [7.97, 1.132, 6.771], [10.423, 5.112, 8.003], [1.935, 0.366, 12.045], [6.091, 6.907, 14.879], [6.956, 4.187, 19.164], [5.666, 7.065, 23.576], [5.273, 6.253, 17.306], [1.808, 10.045, 19.367], [6.734, 3.735, 15.675], [3.346, 5.085, 18.328], [4.41, 7.105, 19.951], [8.429, 1.814, 21.814], [1.709, 8.81, 23.203], [4.295, 0.062, 22.103], [0.36, 0.948, 14.466], [9.543, 3.564, 22.103], [5.302, 5.32, 19.385], [5.707, 5.308, 21.62], [6.949, 6.78, 19.562], [4.287, 8.754, 17.992], [5.348, 10.22, 15.761], [8.108, 7.06, 23.629], [2.856, 0.061, 23.627], [3.18, 5.312, 21.815], [10.116, 1.132, 17.65], [0.416, 7.063, 23.575], [9.548, 3.541, 19.988], [5.666, 3.561, 23.578], [0.458, 8.81, 21.618], [2.857, 3.561, 23.631], [1.708, 5.311, 23.203], [8.108, 0.061, 23.627], [6.961, 8.81, 23.204], [2.038, 8.223, 11.919], [1.709, 1.809, 23.203], [9.646, 7.099, 20.006], [0.457, 5.312, 21.617], [9.705, 0.141, 19.921], [3.119, 6.946, 17.544], [7.838, 0.589, 15.975], [3.18, 1.813, 21.814], [8.431, 8.811, 21.814], [8.428, 5.312, 21.813], [8.284, 10.461, 17.841], [4.609, 3.451, 19.977], [0.721, 3.536, 17.999], [7.019, 10.38, 19.522], [8.107, 3.563, 23.63], [5.707, 1.803, 21.621], [0.752, 1.758, 16.154], [0.456, 1.802, 21.619], [8.514, 5.402, 19.469], [4.57, 0.15, 19.939], [6.959, 1.81, 23.205], [5.934, 8.608, 19.459], [6.262, 1.764, 16.187], [0.278, 8.861, 19.574], [0.233, 1.969, 19.451], [5.586, 8.247, 16.231], [4.294, 3.563, 22.107], [3.312, 0.184, 18.34], [2.857, 7.061, 23.628], [5.708, 8.809, 21.62], [1.455, 7.548, 18.48], [9.545, 0.062, 22.102], [6.96, 5.311, 23.205], [3.18, 8.811, 21.813], [0.416, 3.563, 23.573], [4.295, 7.063, 22.104], [5.667, 0.062, 23.576], [0.416, 0.062, 23.575], [2.28, 1.937, 18.977], [5.915, 1.82, 19.482], [4.77, 1.689, 17.757], [9.545, 7.062, 22.101], [9.75, 8.858, 17.722], [7.285, 1.836, 17.999], [3.758, 0.255, 15.075], [6.969, 8.77, 17.588], [10.443, 7.216, 17.336], [9.308, 5.733, 17.591], [5.271, 3.872, 11.771], [2.398, 3.141, 16.213], [10.218, 9.438, 11.949], [1.034, 1.788, 13.016], [3.527, 7.742, 15.733], [0.079, 4.656, 16.69], [5.685, 5.269, 15.615], [2.242, 3.024, 13.637], [3.302, 7.43, 13.501], [2.44, 0.36, 16.375], [8.441, 3.262, 13.924], [2.629, 3.482, 18.094], [1.128, 6.174, 16.317], [4.369, 2.049, 14.979]]}, "structure_after_r2SCAN": {"cell_angstrom": [10.5, 10.5, 29.0], "elements": "O O O O Si O O Si O O O Si O O Si O O Si O O O O O O O O O O Si O Si O Si O O Si O Si O O O O Si O Si O O Si O O Si Si Si O O Si O O O O O Si Si O Si Si O Si Si Si O O O O O O O O O O O Hf Hf O Hf Hf O O O O O O O O O O O O O Hf O Hf O Hf O O O Hf O O O O Hf O O O O O Hf O Hf O Hf Hf Hf Hf Hf Hf Hf Hf O O O Hf Hf O O Hf O O O Hf O Hf O O Ga O Ga O O O O Ga O Ga Ga O Sm O Sm Ga O O", "tags": "10111101010011110011001101001001100010001001010101010111000000010100100111211111222121211122212122222212121112221111221211211111212212222222111211111111111111111111", "positions_angstrom": [[0.805, 1.91, 9.945], [8.316, 8.392, 5.548], [4.348, 6.521, 12.152], [9.984, 2.368, 12.032], [3.044, 3.78, 14.762], [8.286, 4.755, 12.631], [6.318, 6.711, 5.369], [5.513, 2.506, 12.29], [1.421, 1.264, 5.623], [6.271, 9.777, 10.074], [6.534, 1.057, 6.048], [5.37, 5.598, 6.061], [3.868, 10.142, 10.572], [4.179, 5.314, 9.833], [8.662, 8.842, 11.624], [9.898, 3.789, 15.429], [9.181, 1.003, 5.689], [1.27, 0.757, 8.92], [7.688, 10.055, 12.138], [6.387, 1.749, 11.142], [0.269, 9.429, 5.824], [5.67, 9.144, 5.856], [8.335, 7.423, 12.285], [4.106, 7.996, 9.026], [2.613, 5.385, 7.664], [6.612, 5.925, 10.893], [7.86, 4.992, 8.225], [8.038, 2.604, 7.406], [5.085, 5.489, 11.227], [3.978, 0.631, 5.824], [2.709, 4.539, 6.28], [9.173, 5.979, 10.334], [3.51, 0.212, 12.022], [3.137, 3.019, 6.577], [5.168, 0.045, 8.121], [8.206, 8.943, 8.448], [1.207, 9.867, 9.769], [0.126, 0.5, 6.207], [1.202, 4.577, 5.688], [2.591, 0.856, 7.993], [3.674, 5.268, 14.701], [9.595, 8.329, 7.87], [6.825, 8.054, 6.131], [3.702, 9.942, 13.453], [2.78, 1.459, 6.492], [4.085, 1.689, 12.272], [8.992, 4.563, 5.886], [8.09, 5.944, 11.599], [10.44, 6.802, 5.895], [6.36, 2.381, 13.654], [10.389, 5.257, 6.368], [1.138, 9.479, 11.35], [3.793, 6.082, 8.505], [8.629, 1.016, 10.218], [9.294, 3.506, 9.747], [7.206, 0.405, 10.824], [3.939, 5.173, 5.392], [8.042, 10.459, 7.883], [7.034, 8.044, 7.76], [0.086, 0.824, 7.819], [4.993, 6.322, 7.462], [9.786, 8.22, 6.254], [7.77, 4.099, 6.876], [8.506, 8.758, 10.014], [9.235, 4.966, 9.095], [4.799, 9.456, 9.358], [6.305, 4.276, 6.217], [5.329, 0.082, 6.498], [9.75, 2.171, 10.436], [7.97, 1.132, 6.771], [10.423, 5.112, 8.003], [1.825, 0.454, 12.04], [5.494, 7.449, 14.673], [6.575, 4.654, 19.137], [5.336, 7.701, 23.342], [5.187, 6.831, 17.222], [1.842, 9.977, 18.87], [6.239, 4.315, 15.726], [3.063, 5.819, 18.064], [4.039, 7.738, 19.706], [8.099, 2.449, 21.58], [1.379, 9.446, 22.968], [3.965, 0.698, 21.869], [0.117, 1.402, 14.413], [9.213, 4.2, 21.869], [4.997, 5.934, 19.139], [5.377, 5.944, 21.386], [6.626, 7.358, 19.42], [4.314, 9.487, 17.9], [5.199, 10.766, 15.631], [7.778, 7.696, 23.394], [2.526, 0.697, 23.393], [2.85, 5.948, 21.581], [9.888, 1.743, 17.464], [0.086, 7.699, 23.34], [9.18, 4.18, 19.764], [5.336, 4.197, 23.344], [0.128, 9.446, 21.383], [2.527, 4.197, 23.396], [1.378, 5.947, 22.968], [7.778, 0.697, 23.392], [6.631, 9.446, 22.97], [2.043, 8.338, 11.906], [1.379, 2.445, 22.968], [9.278, 7.71, 19.792], [0.127, 5.948, 21.382], [9.582, 0.7, 19.679], [2.854, 7.841, 17.887], [7.754, 1.305, 15.685], [2.85, 2.448, 21.58], [8.101, 9.446, 21.579], [8.098, 5.948, 21.578], [8.068, 11.083, 17.539], [4.075, 4.068, 19.639], [0.52, 4.235, 17.903], [6.826, 11.041, 19.313], [7.777, 4.199, 23.396], [5.377, 2.439, 21.386], [0.66, 2.286, 16.069], [0.126, 2.438, 21.384], [8.183, 6.006, 19.257], [4.308, 0.845, 19.768], [6.629, 2.445, 22.97], [5.824, 9.29, 19.288], [5.994, 2.366, 15.917], [-0.003, 9.331, 19.274], [-0.122, 2.649, 19.234], [5.329, 8.798, 16.137], [3.964, 4.198, 21.872], [3.139, 0.798, 18.143], [2.527, 7.697, 23.394], [5.378, 9.445, 21.386], [0.883, 7.74, 18.156], [9.215, 0.698, 21.867], [6.63, 5.947, 22.97], [2.85, 9.447, 21.579], [0.086, 4.199, 23.338], [3.965, 7.699, 21.869], [5.337, 0.698, 23.342], [0.086, 0.698, 23.34], [1.879, 2.359, 18.717], [5.718, 2.519, 19.228], [4.554, 2.3, 17.564], [9.215, 7.698, 21.867], [9.521, 9.468, 17.424], [7.076, 2.42, 17.756], [3.606, 0.688, 14.886], [6.845, 9.342, 17.384], [9.99, 7.778, 16.859], [8.9, 6.257, 17.414], [5.133, 3.993, 11.864], [2.25, 3.673, 16.201], [10.151, 9.398, 11.929], [1.022, 1.953, 12.938], [3.236, 8.309, 15.96], [-0.281, 5.214, 16.49], [5.311, 5.836, 15.581], [1.97, 3.367, 13.612], [3.181, 7.471, 13.664], [2.29, 0.861, 16.161], [8.586, 2.899, 13.817], [2.456, 4.103, 18.135], [0.278, 6.729, 15.609], [4.097, 2.535, 14.82]]}, "notes_on_the_results": {"known_limit": "Where our DFT code holds a lanthanide's 4f shell in the core, it uses pslibrary's PAW files with an added f projector. That projector was set by agreement with VASP, so a repeat in VASP isn't wholly independent. "}, "run_times": ["melt and quench of 2 cells with the learned potential PET-MAD, 64 runs (164 atoms): 2,119 to 5,181 s each on 4 vCPUs (AMD EPYC, Intel Xeon).", "r²SCAN relaxation in our DFT code, 128 runs (164 atoms): 123 to 855 s each on 16 vCPUs (AMD EPYC, Intel Xeon).", "HSE06 single point in our DFT code, 4 runs (164 atoms): 440 to 937 s each on 16 vCPUs (AMD EPYC, Intel Xeon)."]}